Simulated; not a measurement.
{"formula": "Fr2Na2IrO4", "space_group": "C2/m", "property": "Mössbauer parameters", "of": {"nucleus": "193Ir"}, "method": {"name": "r²SCAN", "program": "dft", "known_error": "These runs use the DFT code's usual PAW data, as the ground state did."}, "notes": ["The hyperfine field rests on the calculated magnetic order, leaves out its orbital and dipolar parts, which can be as large, and isn't given as a value. It has hardly been tested at this nucleus, and may be several times off.", "Spin–orbit coupling is left out, which can move the gradients at and beside Ir. In our tests it moved some heavy elements' by next to nothing, and Bi's in Bi₂Se₃ by over half.", "The gradients are those of the magnetic state, whose order, uneven filling of the orbitals or slight distortion can give a site a gradient or an asymmetry that the structure's symmetry forbids.", "The gradient at Ir depends on how its open d shell is filled, which spin–orbit coupling, left out here, can change. In our tests on four salts of Fe with nearly degenerate d orbitals, the splittings were mostly 1.6 to 3 times too large.", "The remaining notes are on the crystal's structure and ground state.", "Nearly all the compounds of Fr from which the hull is built are copies of like elements' compounds, so a missing competing phase is likelier than usual.", "With spin–orbit coupling a gap in r²SCAN is usually too narrow, so it needn't be nearer the real one than the gap without.", "The magnetic orders were compared without spin–orbit coupling, which is strong on Ir, and can change which is lowest.", "r²SCAN can choose the wrong magnetic order, or give one to a crystal that really has none."], "caution": "The crystal's structure or ground state is in some doubt; see the notes after the results.", "values": {"sites": {"Ir1": {"isomer_shift_mm_per_s": 1.85, "quadrupole_splitting_mm_per_s": 7.98, "Vzz_1e21_V_per_m2": 51.8, "asymmetry": 0.02, "Vzz_axis": "at 90° to its shortest bond (to O)", "contact_hyperfine_field_T": null}, "Ir2": {"isomer_shift_mm_per_s": 1.6, "quadrupole_splitting_mm_per_s": 7.85, "Vzz_1e21_V_per_m2": 50.4, "asymmetry": 0.25, "Vzz_axis": "along b", "contact_hyperfine_field_T": null}}, "mean_isomer_shift_mm_per_s": 1.72}, "structure": {"cell": {"a": 12.135, "b": 5.985, "c": 9.748, "beta": 104.57}, "sites": [["Fr", "4i", 0.1634, 0, 0.3623], ["Fr", "4i", 0.1717, 0, 0.7448], ["Na", "4i", 0.2842, 0, 0.0757], ["Na", "4i", 0.476, 0, 0.8443], ["Ir", "2a", 0, 0, 0], ["Ir", "2d", 0, 0.5, 0.5], ["O", "4i", 0.3781, 0, 0.592], ["O", "4i", 0.3961, 0, 0.3142], ["O", "8j", 0.1151, 0.227, 0.0256]], "relaxed_in": "r²SCAN", "starting_structure": "a guess, made by putting other elements into another crystal's structure, with its cell estimated from like compounds, by learned potentials and a fit to DFT's volumes"}, "ground_state": {"method": "r²SCAN", "program": "dft", "energy_above_hull_meV_per_atom": 6, "magnetic_order": "antiferromagnetic"}, "notes_on_the_results": {"notes": ["The parameters are for atoms at rest. Velocities are for the γ ray of 73 keV. The splitting has the sign of eQVzz, for the ground level's tabulated quadrupole moment Q of +751 mb (Stone, IAEA, INDC(NDS)-0833, 2021). A site's number counts its element's sites in the structure's order.", "At Ir1 the calculation gives a contact hyperfine field of size 83.3 T.", "At Ir2 the calculation gives a contact hyperfine field of size 79.5 T.", "By Löwdin's projections in the DFT code, Ir1's d orbitals hold 7.00 electrons, and dxy + dx²−y² − (dxz + dyz)/2 − dz² is −0.79, with z along the axis of Vzz; Ir2's d orbitals hold 6.99 electrons, and dxy + dx²−y² − (dxz + dyz)/2 − dz² is −0.78, with z along the axis of Vzz. These counts move charge from anions to cations, so they compare only between sites with like neighbours, and to about 0.03 electron. A positive imbalance makes Vzz more positive, but uneven p orbitals, which aren't counted, often outweigh it.", "The isomer shift is against Ir metal, from the density at the nucleus by a straight line that is fitted to the measured shifts of 7 sites. So few sites make the known error itself unsure, and five of them are complex ions, which we calculated in salts of our own choice.", "The remaining notes are on the crystal's structure and ground state.", "The ground state's band edges weren't searched for again with spin–orbit coupling, so its gap with that may be too wide.", "Without a U, the gap in r²SCAN of a compound with moments on an open d shell can be several times too narrow."]}, "run_times": {"this_property": ["r²SCAN single point with electric field gradients (36 atoms, 64 k-points, spin-polarised): 53 s on 16 vCPUs (Intel Xeon).", "r²SCAN single point (36 atoms, 64 k-points, spin-polarised): 1.8 min on 16 vCPUs (Intel Xeon).", "Together these used 42 vCPU-minutes."]}}